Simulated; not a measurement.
{"formula": "Rb2VBr6", "space_group": "Immm", "property": "relaxed structure and formation energy", "method": {"name": "r²SCAN+U+rVV10 (U = 1 eV on V)", "program": "dft", "known_error": "On oxides and halides with a U in our tests, it missed measured formation enthalpies by 0.03 eV per atom and volumes by 2% on average. Its competing phases and elements may have used any of our builds. Put on one zero, their energies agreed within 0.13 meV per atom in nine of ten, but about one magnetic run in fifty ended in another state."}, "notes": ["A learned potential took the relaxation's first steps, and DFT finished it. No distortion of lower symmetry was looked for, except any that an order of spins or orbitals brings, so the crystal may be unstable against one.", "The hull is built from a list of measured and predicted phases of these elements, in the same method. Most of those were relaxed by a learned potential and then loosely by DFT, which in a few left the potential's cell as it was.", "The energies of the metals with a U, and of O₂, F₂ and Cl₂, each have a shift that is fitted to measured formation enthalpies.", "A label such as Br1 counts that element's sites, in the structure's order.", "The formation energy is relative to bcc Rb, V's fitted energy and solid Br₂.", "In our tests on five chlorides and bromides, the gap in r²SCAN with a U was up to 1.5 eV too narrow.", "r²SCAN+U+rVV10 can choose the wrong magnetic order, or give one to a crystal that really has none.", "A U can give moments to a compound with one d electron that really has none, as it does the metal SrVO₃, and VO₂, whose ions really pair.", "With a U, an order of the d orbitals can distort a crystal far more than it really does."], "caution": "Some of these results are doubtful; see the notes after them.", "values": {"formation_energy_eV_per_atom": -1.399, "energy_above_hull_meV_per_atom": 3, "band_gap_eV": 0.62, "gap_is_direct": false, "least_direct_gap_eV": 0.64, "density_g_per_cm3": 4.22, "volume_Å3_per_atom": 30.68, "magnetic_order": "ferromagnetic", "kind_of_order_is_decided_in_this_method": false, "net_moment_μB_per_formula_unit": 1.0, "dimensions_of_bonding": 3, "is_polar": false, "nearest_neighbours_Å": {"V–Br": 2.47, "Rb–Br": 3.61}, "neighbours": {"Rb": "12 Br at 3.61 to 3.68 Å [RbBr₁₂ cuboctahedron]", "V": "6 Br (4 at 2.47 and 2 at 2.50 Å) [VBr₆ octahedron]", "Br1": "1 V at 2.50 Å and 4 Rb (2 at 3.61 and 2 at 3.64 Å)", "Br2": "1 V at 2.47 Å and 4 Rb (2 at 3.67 and 2 at 3.68 Å)"}, "lowest_mixture_of_other_formulas": [{"formula": "Rb3V2Br9", "space_group": "P6_3/mmc", "share_of_atoms": 0.778, "formation_energy_eV_per_atom": -1.499, "structure_is_from": "the Materials Project"}, {"formula": "RbBr3", "space_group": "Pnma", "share_of_atoms": 0.222, "formation_energy_eV_per_atom": -1.063, "structure_is_by_analogy": true}], "energy_above_that_mixture_meV_per_atom": 3}, "structure": {"cell": {"a": 7.223, "b": 7.27, "c": 10.515}, "sites": [["Rb", "4i", 0, 0, 0.2507], ["V", "2b", 0, 0.5, 0.5], ["Br", "4j", 0.5, 0, 0.2381], ["Br", "8n", 0.2585, 0.2415, 0]], "relaxed_in": "r²SCAN+U+rVV10 (U = 1 eV on V)", "before_relaxation": {"source": "a calculated one, made by putting other elements into a structure from the Materials Project or the Crystallography Open Database and relaxing it with the learned potential PET-OMat", "space_group": "Fm-3m", "cell": {"a": 10.715}, "sites": [["Rb", "8c", 0.25, 0.25, 0.25], ["V", "4a", 0, 0, 0], ["Br", "24e", 0.2334, 0, 0]]}}, "notes_on_the_results": {"notes": ["The crystal's structure is within 0.1 Å of space group I4/mmm.", "The crystal's relaxation began in space group Fm-3m with 9 atoms in the primitive cell, and didn't keep that symmetry.", "Another structure of this formula, one built by analogy with a form of Rb₂VCl₆, in space group Fm-3m, lies 1 meV per atom above the crystal, which counts as a tie, and has nearly the same volume.", "The magnetic order is undecided, since the lowest states are too close to rank with confidence. The spins lie 7.2 Å or more apart and hardly couple, so they would be paramagnetic at all but the lowest temperatures.", "The gap depends on the order: in r²SCAN+U+rVV10 and on the same k-points, another state, with opposed spins and no net moment, has a gap that is 0.20 eV wider.", "Occupations of the d shells' natural orbitals, out of 1 for each spin, with U = 1 eV on V: V, majority 0.99, 0.48, 0.44, 0.21, 0.20 and minority 0.37, 0.36, 0.14 × 2, 0.10.", "The electrons with a U may settle in several states, and this is the lowest that a search found in this cell. The orbitals with a U have less symmetry than the starting structure, and the atoms were free to follow.", "The band gap is indirect, from Γ to the zone-boundary point k = (0, 0, 1). Both edges of the gap belong to the majority spin. The least direct gap within one spin lies at the zone-boundary point k = (0, 0, 1). Here k is in the reciprocal axes of the conventional cell."]}, "run_times": {"relaxation_and_ground_state": ["r²SCAN+U+rVV10 single point (9 atoms, 3×3×3 k-mesh, spin-polarised): 34 s on 4 vCPUs (Intel Xeon).", "r²SCAN+U+rVV10 search for the lowest filling of the orbitals, 3 runs (9 atoms, 2×2×2 k-mesh, spin-polarised, light settings): 23 s to 6.7 min each on 4 vCPUs (Intel Xeon), summing to 9.8 min.", "r²SCAN+U+rVV10 single point, 12 runs: from 8 s (9 atoms, 3×3×3 k-mesh, spin-polarised, light settings) to 25 s (18 atoms, 24 k-points, spin-polarised, light settings) on 4 vCPUs (Intel Xeon), summing to 2.9 min.", "r²SCAN+U+rVV10 single point, 4 runs (spin-polarised): from 6 s (18 atoms, 24 k-points, light settings) to 16 s (9 atoms, 6×6×6 k-mesh) on 16 vCPUs (Intel Xeon), summing to 40 s.", "r²SCAN+U+rVV10 relaxation, 6 runs (spin-polarised): from 7 s (9 atoms, 4×4×4 k-mesh, 5 steps) to 30 s (9 atoms, 5×5×5 k-mesh, 2 steps) on 16 vCPUs, summing to 1.8 min.", "r²SCAN+U+rVV10 single point with band energies, 2 runs (9 atoms, 144 k-points, spin-polarised): 6 s (bands at 18 k-points) and 16 s (bands at 95 k-points) on 16 vCPUs.", "Together these used 98 vCPU-minutes."]}}